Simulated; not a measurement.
{"formula": "LiAgPbBr4", "space_group": "Imma", "property": "relaxed structure and formation energy", "method": {"name": "r²SCAN+rVV10", "program": "dft"}, "notes": ["A learned potential took the relaxation's first steps, and DFT finished it. No distortion of lower symmetry was looked for, except any that an order of spins or orbitals brings, so the crystal may be unstable against one.", "The values with spin–orbit coupling rest on a further run, with no atom moved. All the others leave it out. In our tests on four compounds of Pb, formation energies lay 0.12 eV per atom below measured enthalpies on average without the coupling, and 0.03 below with it.", "The hull is built from a list of measured and predicted phases of these elements, in the same method. Most of those were relaxed by a learned potential and then loosely by DFT, which in a few left the potential's cell as it was.", "In our tests the cohesive energies of 22 transition metals missed by 0.4 eV per atom on average, and a compound carries its elements' errors in proportion.", "Without spin–orbit coupling, which lowers free atoms of Tl, Pb, Bi and Po, the cohesive energy is too high.", "A label such as Br1 counts that element's sites, in the structure's order.", "The formation energy is relative to bcc Li, fcc Ag, fcc Pb and solid Br₂.", "Our list of phases has no other structure of this formula, so none was compared.", "r²SCAN+rVV10 puts Cu's and Ag's filled d levels too high, so such a compound's gap is typically 1 to 2 eV too narrow, and can close.", "With spin–orbit coupling a gap in r²SCAN+rVV10 is usually too narrow, so it needn't be nearer the real one than the gap without."], "structure": {"cell": {"a": 8.099, "b": 8.626, "c": 11.692}, "sites": [["Li", "4c", 0.25, 0.25, 0.25], ["Ag", "4e", 0, 0.25, 0.6621], ["Pb", "4a", 0, 0, 0], ["Br", "8h", 0, 0.0338, 0.2553], ["Br", "8i", 0.2407, 0.25, 0.4923]], "relaxed_in": "r²SCAN+rVV10", "before_relaxation": {"source": "a calculated one from the Alexandria database", "space_group": "Imma", "cell": {"a": 8.341, "b": 8.629, "c": 12.021}, "sites": [["Li", "4c", 0.25, 0.25, 0.25], ["Ag", "4e", 0, 0.25, 0.6482], ["Pb", "4a", 0, 0, 0], ["Br", "8h", 0, 0.0289, 0.2517], ["Br", "8i", 0.2427, 0.25, 0.486]]}}, "values": {"formation_energy_eV_per_atom": -1.026, "energy_above_hull_meV_per_atom": 46, "cohesive_energy_eV_per_atom": 3.0, "band_gap_eV": 3.19, "gap_is_direct": false, "least_direct_gap_eV": 3.34, "density_g_per_cm3": 5.22, "volume_Å3_per_atom": 29.17, "magnetic_order": "none", "formation_energy_with_spin_orbit_eV_per_atom": -0.984, "band_gap_with_spin_orbit_eV": 2.76, "least_direct_gap_with_spin_orbit_eV": 2.9, "dimensions_of_bonding": 3, "is_polar": false, "nearest_neighbours_Å": {"Ag–Br": 2.63, "Li–Br": 2.75, "Pb–Br": 3.0}, "neighbours": {"Li": "6 Br (4 at 2.75 and 2 at 2.83 Å) [LiBr₆ octahedron, angles 85 to 95°]", "Ag": "4 Br (2 at 2.63 and 2 at 2.78 Å) [AgBr₄, with angles of 89, 105 and 137°]", "Pb": "6 Br (2 at 3.00 and 4 at 3.01 Å) [PbBr₆ octahedron, angles 84 to 96°]", "Br1": "1 Ag at 2.63 Å, 2 Li at 2.75 Å and 1 Pb at 3.00 Å", "Br2": "1 Ag at 2.78 Å, 1 Li at 2.83 Å and 2 Pb at 3.01 Å"}, "lowest_mixture_of_other_formulas": [{"formula": "PbBr2", "space_group": "Pnma", "share_of_atoms": 0.429, "formation_energy_eV_per_atom": -1.055, "structure_is_from": "the Materials Project"}, {"formula": "AgBr", "space_group": "Fm-3m", "share_of_atoms": 0.286, "formation_energy_eV_per_atom": -0.436, "structure_is_from": "the Materials Project"}, {"formula": "LiBr", "space_group": "Fm-3m", "share_of_atoms": 0.286, "formation_energy_eV_per_atom": -1.736, "structure_is_from": "the Materials Project"}], "energy_above_that_mixture_meV_per_atom": 46}, "notes_on_the_results": {"notes": ["Through its 6 Br, Li shares edges with 2 Li and 4 Pb, and corners with 6 Ag. Through its 4 Br, Ag shares corners with 6 Li and 6 Pb. Through its 6 Br, Pb shares edges with 4 Li and 2 Pb, and corners with 6 Ag.", "No moments survive from a start with parallel spins.", "The band gap is indirect, from a point near k = (0, 0.2, 1) to the zone-boundary point k = (0.5, 0, 0.5). The least direct gap lies at the zone-boundary point k = (0.5, 0, 0.5). Here k is in the reciprocal axes of the conventional cell."], "on_the_method": {"known_error": "On compounds with a large volume per atom in our tests, it missed measured formation enthalpies by 0.06 eV per atom and volumes by 1.7% on average. Its competing phases and elements may have used any of our builds. Put on one zero, their energies agreed within 0.13 meV per atom in nine of ten, but about one magnetic run in fifty ended in another state."}}, "run_times": {"relaxation_and_ground_state": ["The learned potential PET-MAD, first guess at the structure, which DFT may not use (14 atoms): 16 s on 4 vCPUs (AMD EPYC).", "r²SCAN+rVV10 single point, 2 runs (14 atoms): 8 s (16 k-points) and 12 s (3×3×3 k-mesh, spin-polarised) on 4 vCPUs (Intel Xeon).", "r²SCAN+rVV10 single point (14 atoms, 5×5×5 k-mesh): 4 s on 16 vCPUs (Intel Xeon).", "r²SCAN+rVV10 relaxation (14 atoms, 3×3×3 k-mesh, 6 steps): 10 s on 16 vCPUs (Intel Xeon).", "r²SCAN+rVV10 single point with band energies, 2 runs (14 atoms, 3×3×3 k-mesh): 8 s (bands at 28 k-points) and 9 s (bands at 55 k-points) on 16 vCPUs (Intel Xeon).", "r²SCAN+rVV10+SOC single point with band energies, 2 runs (14 atoms, 16 k-points): 6 s (bands at 11 k-points) and 14 s (with a search for the band edges over many further k-points) on 16 vCPUs.", "Together these used 16 vCPU-minutes."]}}